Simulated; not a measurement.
{"property": "binding of a point defect to a dislocation", "host": "ZnTe", "host_structure": "zinc-blende", "dislocation": "30° Shockley partial", "burgers_vector": "1/6⟨112⟩, 2.50 Å long", "line": "⟨110⟩", "glide_plane": "{111}", "core": "Zn core", "form": "glide set, unreconstructed", "defect": "F in place of Te", "series": ["Substitutes for Te, and its vacancy, at the 30° Shockley partial (Zn core) in ZnTe, by defect", "F in place of Te at the dislocations of ZnTe, by dislocation"], "definition": "The defect's energy in the perfect crystal less that at its best place found at the core, each over the same cell without it, so that a positive value means attraction. The defect is defined by the atoms added and removed, and may take any shape. The main value has the Fermi level at the middle of each method's own gap, and on each side the charge that HSE06 makes stable there, among those found. The cores' own bands keep their filling.", "cell": "A periodic cell of 576 atoms, 17.3 Å long along the line, has two straight dislocations of opposite sign, joined by a ribbon of intrinsic stacking fault. Each lies 21 Å from the nearest other, and the cell was strained to cancel its mean stress, except along the line. The two cores are chemically unlike, and can carry opposite charges, which shifts each one's electrostatic potential. One dislocation takes the defect.", "method": "Plane-wave PAW DFT in our DFT code, at 0 K, with no vibrations or spin–orbit coupling. Every run has a cutoff of 330 eV (the middle of its fade, and below the program's default for many elements), with our DFT code's larger frozen core for Te, and Gaussian smearing of 0.01 eV. r²SCAN relaxed the structures, at its own lattice. The values in HSE06 and a dielectric-dependent r²SCAN hybrid (12.7% exact exchange, which is 1/ε∞ in r²SCAN) are single points on those. Each supercell's energy follows our DFT code's search for lower electronic states, magnetic ones included. The reference is a perfect supercell of 576 atoms with the same length along the line. Forces are under 0.02 eV/Å, at the k-point (¼, ¼, ¼). Charged cells have Kumagai and Oba's correction, with r²SCAN's static permittivity (a mean of 10.5), and the two cells are aligned by the potential at the atoms farthest from the cores. A charge counts only where our own test finds its carriers bound to the defect, and not spread through the cell or along a core. A carrier that only a hybrid's own relaxation would trap is missed.", "search": "At the core the learned potential PET-MAD made 57 relaxations, from unlike sites and from random leaps. At each charge of the main search another learned potential relaxed 37 starts. DFT relaxed 44 structures: the lowest of those and some sites picked for their strain or bonding, and at other charges its own lowest and some with a bond opened. The perfect crystal was searched likewise, with 11 in DFT.", "known_errors": "This kind of calculation missed its small check against measurements. In Si, r²SCAN binds neutral O 44% and neutral B 90% more strongly than measured, and neutral Au 53% more weakly, though measurements average over sites. A weaker check of sites, mostly against images of nitride alloys, passed with 9 of 10: in eight cases in GaN, AlN and diamond (four from one experiment) r²SCAN puts the solute on the observed side of the core, as its size alone would, and in GaN it picks the dislocation that gathers more Al, but not the one that gathers more Mg. Binding energies in other hosts, and the charge levels, are unchecked. In 15 repeats, a cell with 1.8 times the atoms changed r²SCAN's binding by 0.025 eV (3%) on average, and by up to 0.08 eV (20%) for a charged dopant in GaAs. In 5, a longer line changed it by 0.016 eV (1%) on average. In 29 random cases, two searches from different seeds, one twice as wide and neither with exchanges of atoms, gave main values within 0.05 eV in 25. For a vacancy and an interstitial in SiC they differed by 0.6 and 0.7 eV (19 and 66%). In 6 cases the energy at some charge differed by over 0.1 eV, so the other charges and the levels are less sure. On 67 bindings in 14 semiconductors, r²SCAN in VASP differed by 0.024 eV (2%) on average, and at most by 0.18 eV (43%), for Cu in InP. That leaves out five in which VASP ended in another spin state, and those in which it gave no value. In 58 tests of r²SCAN, PBEsol and RPBE on small cells, these settings gave forces within 0.5% of those at 600 eV with the default cores.", "doubts": ["A charged defect's binding here includes the electrostatic potential of a charged line, which depends on the distance to the other core, and in a real crystal on its screening."], "charge": {"at_the_core": -1, "in_the_perfect_crystal": 1}, "binding_energy_eV": {"r²SCAN": 0.84, "HSE06": 0.57, "dielectric-dependent r²SCAN hybrid": 0.76}, "agreement": "All find attraction. They span 0.27 eV, or 37% of their mean size.", "by_charge": {"+1": {"r²SCAN at the core": "2 Zn at 1.96–2.00 Å, 0.0 μB", "r²SCAN in the perfect crystal": "2 Zn at 2.00 Å, 0.0 μB", "binding_eV": {"r²SCAN": 0.09, "HSE06": 0.05}}, "0": {"r²SCAN at the core": "2 Zn at 1.97–1.98 Å, 1.0 μB", "r²SCAN in the perfect crystal": "2 Zn at 1.98 Å, 1.0 μB", "binding_eV": {"r²SCAN": 0.9}}, "−1": {"r²SCAN at the core": "2 Zn at 1.94–1.95 Å, 0.0 μB", "r²SCAN in the perfect crystal": "2 Zn at 1.99 Å, 0.0 μB", "binding_eV": {"r²SCAN": 1.26, "HSE06": 1.24}}, "−2": {"r²SCAN at the core": "2 Zn at 1.94–1.95 Å, 1.0 μB, but not stable while the clean core is neutral, so the core itself may hold these carriers", "r²SCAN in the perfect crystal": "not calculated"}, "−3": {"r²SCAN at the core": "2 Zn at 1.94–1.97 Å, 0.0 μB, but not stable while the clean core is neutral, so the core itself may hold these carriers", "r²SCAN in the perfect crystal": "leaves electrons in a band"}}, "charge_levels": {"about": "Transitions between the charges that count, in eV above the perfect crystal's valence edge, so with no shallow, hydrogen-like ones. HSE06 has only the charges that r²SCAN makes stable, or nearly so, in or near its gap, at the core or in the crystal. The core's are given only within the window in which the clean core stays neutral, as judged by the clean array's bands and by opening or forming a bond to trap two carriers, with like trials of one.", "r²SCAN": {"crystal's_gap": 1.8, "in_the_perfect_crystal": {"+1/−1": 1.11}, "window": [0.44, 1.04], "at_the_core": {"+1/−1": 0.53}, "binding_eV_with_the_Fermi_level_at_the_window's_ends": [0.09, 1.12]}, "HSE06": {"crystal's_gap": 2.24, "in_the_perfect_crystal": {"+1/−1": 1.46}, "window": [0.5, 1.39], "at_the_core": {"+1/−1": 0.87}, "binding_eV_with_the_Fermi_level_at_the_window's_ends": [0.05, 1.1]}}, "by_place": {"about": "r²SCAN's binding at each unlike place that it relaxed, with the charge +1 there and in the perfect crystal. It leaves out 3 where the defect didn't hold that charge or the other dislocation changed, which may be lower.", "columns": ["x from the core's middle (Å)", "y", "the clean site's volume (% over the crystal's)", "nearest atoms", "binding (eV)"], "rows": [[3.4, 2.0, 0.2, "2 Zn at 1.96–2.00 Å", 0.09], [-0.2, 2.2, -1.9, "2 Zn at 1.91–2.05 Å", 0.0], [2.0, -0.4, 3.5, "2 Zn at 1.91–2.02 Å", 0.0], [4.1, 3.0, 0.2, "2 Zn at 1.97–2.00 Å", 0.0], [-2.0, -0.4, 2.3, "2 Zn at 1.90–2.02 Å", -0.01], [-10.8, 10.1, 0.0, "2 Zn at 2.01 Å", -0.02, "between the dislocations"], [-0.1, -4.0, 3.9, "2 Zn at 1.98–1.99 Å", -0.03], [0.4, 3.0, -1.9, "2 Zn at 1.98–1.99 Å", -0.27]]}, "structures_in_r²SCAN": {"about": "Of the main states. Atoms are given in Å from the guest, with z along the line, and at the core y normal to {111}. The crystal's nearest neighbours are 2.65 Å apart. A Löwdin charge depends on its basis, and suits only a comparison of the two places.", "clean_core": {"period_ang": 4.32, "in_8.65_ang_of_line": {"rings_of_3_4_5_or_7_atoms": {}, "atoms_without_their_four_usual_neighbours": {"Zn bonded to 3 Te": 2}}, "shortest_and_longest_bonds_ang": {"Zn–Te": [2.56, 2.72]}, "least_and_greatest_bond_angle_deg": [93, 125]}, "at_the_core": {"ang_from_the_core's_middle": 2.4, "side": "level with its middle", "clean_site's_Voronoi_volume_percent_over_the_crystal's": 3.5, "clean_site's_neighbours": {"Zn": 4}, "electron's_potential_energy_at_the_clean_site_over_the_far_atoms'_eV": -0.48, "nearest_atoms": "2 Zn at 1.94–1.95 Å", "ang_off_its_site": 1.03, "host_atoms_that_moved_over_0.3_bonds": 2, "Lowdin_charge_e": -0.77, "moment_added_to_the_cell_muB": 0.0, "charge_correction_eV": 0.06, "atoms": ["F 0.00 0.00 0.00", "Zn -1.32 0.66 -1.26", "Zn 1.09 0.50 1.54", "Zn 0.73 0.41 -3.17", "Te -0.23 -0.60 3.54", "Te 3.46 -0.59 1.35", "Te -2.33 2.96 -0.18", "Te 1.29 3.09 1.76", "Zn 0.04 3.98 -0.40", "Zn -0.53 -3.84 -1.20", "Te 1.27 2.97 -2.57", "Zn -2.06 0.48 -3.57", "Te 0.79 -4.09 1.03", "Te -4.26 -0.50 0.39", "Te 3.25 -0.58 -2.94", "Zn -0.51 -3.28 3.22"]}, "in_the_perfect_crystal": {"nearest_atoms": "2 Zn at 2.00 Å", "ang_off_its_site": 0.92, "host_atoms_that_moved_over_0.3_bonds": 0, "Lowdin_charge_e": -0.76, "moment_added_to_the_cell_muB": 0.0, "charge_correction_eV": 0.07, "atoms": ["F 0.00 0.00 0.00", "Zn -1.34 0.41 -1.43", "Zn 1.91 0.41 0.43", "Te -0.33 -0.54 -3.67", "Te -1.59 3.03 -1.49", "Te 2.09 3.02 0.63", "Te 3.35 -0.54 -1.56", "Zn -0.37 -3.78 0.65", "Zn -1.91 0.56 3.31", "Te 3.20 -0.51 2.66", "Te -3.91 -0.50 -1.43", "Zn 0.89 3.95 -1.54", "Zn 2.16 0.36 -3.74", "Te -1.62 3.05 2.81", "Te 0.90 -4.08 -1.56"]}}, "run_times": ["r²SCAN relaxation of the host alone in the dipole's cell, with a search for lower electronic states, in our DFT code (576 atoms): 57 s on one H100.", "a search of a defect's sites and shapes, with the learned potential PET-MAD, 2 runs (576 atoms): 238 to 353 s each on 16 vCPUs (AMD EPYC 9755).", "r²SCAN relaxation of the defect in the dipole's cell, with a search for lower electronic states, in our DFT code, 44 runs (576 atoms): 58 to 699 s each on one H100.", "relaxations with a learned potential, and not DFT, 9 runs (576 atoms): 5 to 16 s each on one shared H100.", "r²SCAN relaxation of the host after the guest has left, in the dipole's cell, with a search for lower electronic states, in our DFT code, 10 runs (576 atoms): 63 to 322 s each on one H100.", "HSE06 single point of the defect in the dipole's cell, with a search for lower electronic states, in our DFT code, 3 runs (576 atoms): 129 to 155 s each on one H100.", "HSE06 single point of the host alone in the dipole's cell, with a search for lower electronic states, in our DFT code (576 atoms): 124 s on one H100.", "r²SCAN relaxation of carriers that the clean core traps, in the dipole's cell, with a search for lower electronic states, in our DFT code, 6 runs (576 atoms): 71 to 359 s each on one H100.", "HSE06 single point of carriers that the clean core traps, in the dipole's cell, with a search for lower electronic states, in our DFT code, 3 runs (576 atoms): 129 to 148 s each on one H100.", "dielectric-dependent r²SCAN hybrid single point of the defect in the dipole's cell, with a search for lower electronic states, in our DFT code (576 atoms): 195 s on one H100.", "dielectric-dependent r²SCAN hybrid single point of the host alone in the dipole's cell, with a search for lower electronic states, in our DFT code (576 atoms): 190 s on one H100.", "r²SCAN relaxation of the host alone in the perfect supercell, with a search for lower electronic states, in our DFT code (576 atoms): 49 s on one H100.", "r²SCAN relaxation of the defect in the perfect supercell, with a search for lower electronic states, in our DFT code, 11 runs (576 atoms): 58 to 143 s each on one H100.", "HSE06 single point of the defect in the perfect supercell, with a search for lower electronic states, in our DFT code, 2 runs (576 atoms): 141 to 142 s each on one H100.", "HSE06 single point of the host alone in the perfect supercell, with a search for lower electronic states, in our DFT code (576 atoms): 127 s on one H100.", "dielectric-dependent r²SCAN hybrid single point of the defect in the perfect supercell, with a search for lower electronic states, in our DFT code (576 atoms): 191 s on one H100.", "dielectric-dependent r²SCAN hybrid single point of the host alone in the perfect supercell, with a search for lower electronic states, in our DFT code (576 atoms): 191 s on one H100."]}